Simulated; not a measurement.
{"formula": "Rb2NaAlF6", "space_group": "Fm-3m", "property": "band gap", "method": {"name": "HSE06, without phonons or spin–orbit coupling, but for the values that name the coupling", "program": "dft"}, "structure": {"cell": {"a": 8.271}, "sites": [["Rb", "8c", 0.25, 0.25, 0.25], ["Na", "4a", 0, 0, 0], ["Al", "4b", 0.5, 0.5, 0.5], ["F", "24e", 0.2794, 0, 0]], "relaxed_in": "r²SCAN", "starting_structure": "a calculated one from the Materials Project"}, "values": {"band_gap_eV": 9.46, "gap_type": "direct", "valence_top_at": "Γ", "conduction_bottom_at": "Γ", "least_direct_gap_eV": 9.46, "band_gap_with_spin_orbit_eV": 9.45}, "ground_state": {"method": "r²SCAN", "program": "dft", "energy_above_hull_meV_per_atom": 0, "band_gap_eV": 8.15, "magnetic_order": "none"}, "notes_on_the_results": {"notes": ["The gap with spin–orbit coupling is HSE06's, less the 0.01 eV that the coupling takes from the gap in r²SCAN on this structure."], "on_the_method": {"known_error": "In our tests on 19 halides to which it gave over 6 eV, HSE06 was 2 eV narrower than the measured gap on average."}}, "run_times": {"this_property": ["HSE06 single point (10 atoms, 4×4×4 k-mesh): 7 s on 16 vCPUs (AMD EPYC).", "r²SCAN+SOC single point with band energies (10 atoms, 4×4×4 k-mesh, with a search for the band edges over many further k-points): 9 s on 16 vCPUs (Intel Xeon).", "Together these used 4.3 vCPU-minutes.", "Of these, the runs added for a study of the band edges with spin–orbit coupling (methods run: r²SCAN+SOC) used 2.4 vCPU-minutes.", "A calculation may also rest on runs that weren't added for it."]}}